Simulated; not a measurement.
{"formula": "GaAs", "space_group": "P6_3mc", "property": "vacancy", "of": {"defect": "As vacancy", "charge": 0}, "method": {"name": "r²SCAN supercell, relaxed in a fixed cell", "program": "dft", "known_error": "In 25 pure metals the vacancy's energy was 0.3 eV from the measured one on average and up to 1.1 eV off, and five vacancies other than O's in compounds with a gap were 0.2 to 1.1 eV too low; no alloy or metallic compound was checked, and of magnetic compounds only two oxides, whose O vacancies were 0.3 and 0.9 eV too high."}, "notes": ["It is in a supercell of 72 atoms that repeats every 12.0 Å.", "In the compound the chemical potential of As is at most its element's, and wherever it is lower, the vacancy costs less by as much.", "Only the neutral defect was calculated, though in a crystal with a gap a charged one may cost less."], "values": {"formation_energy_with_its_atom_put_in_its_element_eV": 3.69, "the_same_with_no_atom_moved_eV": 4.02, "element_as": "black As (space group Cmce, not its usual form)", "change_of_net_moment_muB": null}, "structure": {"cell": {"a": 3.994, "c": 6.587}, "sites": [["Ga", "2b", "1/3", "2/3", 0], ["As", "2b", "1/3", "2/3", 0.3739]], "relaxed_in": "r²SCAN", "starting_structure": "a calculated one from the Open Quantum Materials Database"}, "ground_state": {"method": "r²SCAN", "program": "dft", "energy_above_hull_meV_per_atom": 11, "magnetic_order": "none"}, "notes_on_the_results": {"notes": ["Relaxing moves the nearest atoms: 4 Ga by between 0.35 Å inwards and 0.37 Å outwards. The distances that shorten by 0.4 Å or more, to under 3.6 Å, are 3 Ga–Ga from 3.99 to 3.39 Å.", "It has no moment in this cell, where both spins share an odd number of electrons equally, though a lone vacancy would have at least one unpaired. The crystal's gap in r²SCAN is 0.97 eV, and the vacancy leaves 1.0 electrons in it, about 0.6 eV above the valence band (from 0.2 to 1.0 eV in this cell), and 1.0 empty states in it, about 0.6 eV above the valence band (from 0.2 to 1.0 eV in this cell).", "The final run's finer k-points raised the vacancy's energy by 0.13 eV, which is included. A learned potential (PET-OMat) gave DFT its first guess, and found no other low minimum by pushing the atoms around this vacancy. From the undistorted crystal, DFT reached the same energy.", "The remaining notes are on the crystal's structure and ground state.", "The crystal lies 11 meV per atom above another structure of this formula, a measured one (COD 9008845) in space group F-43m.", "At its size, the gap in r²SCAN is typically 20 to 40% too narrow, by our tests, and can be under half the real one."]}, "run_times": {"this_property": ["The learned potential PET-OMat, relaxations of a supercell with a vacancy (71 atoms, 1 defect position): 37 s on 16 vCPUs (Intel Xeon).", "r²SCAN relaxation in a fixed cell, 5 runs (2×2×2 k-mesh): from 34 s (72 atoms, 4 steps) to 1.8 min (71 atoms, spin-polarised, 4 steps) on 16 vCPUs (AMD EPYC), summing to 5.4 min.", "r²SCAN single point, 7 runs (71 atoms, spin-polarised): from 47 s (2×2×2 k-mesh) to 5.4 min (48 k-points) on 16 vCPUs (AMD EPYC), summing to 14 min.", "r²SCAN single point, 2 runs (4 atoms): 6 s (144 k-points) and 10 s (864 k-points) on 4 vCPUs (AMD EPYC).", "Together these used 5.5 vCPU-hours.", "Its runs, timed or not, include those on the perfect crystal, but not any shared ones behind its element's energy."]}}